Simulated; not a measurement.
{"formula": "SrMgCoF6", "space_group": "P-31c", "property": "phonon spectrum", "method": {"name": "harmonic phonons by finite displacements in r²SCAN+U", "program": "The DFT code for the forces and phonopy 4.13 for the interpolation, with our own scripts for the force constants and sums", "known_error": "In our tests of r²SCAN on magnetic insulators, mostly with a U, the highest optical frequency at Γ, without any longitudinal shift, was typically 1% from the measured one and at worst 35% (17 crystals), and the entropy, which lacks the spins' part, up to 22% too low (4)."}, "notes": ["The force constants are from frozen waves at 4 distinct wavevectors, on a superlattice that is at least 10 Å across.", "The LO–TO splitting is from Born charges and ε∞ found by perturbation theory with PBEsol+U, on the crystal as relaxed in PBEsol+U, with a U of 3.32 eV on Co, so the longitudinal modes and the highest frequency are less sure than the rest.", "The optical frequencies at Γ are without the shift of the longitudinal modes.", "The sums over the modes are given whether or not the crystal survives to each temperature, and leave out anharmonicity, thermal expansion and the spins' part.", "An instability between the calculated wavevectors could be missed, as could a weak one to a uniform strain.", "The Debye temperature is that of a Debye spectrum with the same mean frequency, and can lie far from the usual one, which rests on the sound waves.", "The dispersion's lines are in the reciprocal axes of the conventional cell, and run from Γ up to the wave that doubles the primitive cell. A point with * is interpolated, which is least sure for the lowest branches, and can make a real mode imaginary. At ζ = 0 the longitudinal modes have their shift for that direction.", "The remaining notes are on the crystal's structure and ground state.", "In our tests on five chlorides and bromides, the gap in r²SCAN with a U was up to 1.5 eV too narrow. We have tested no fluoride, whose gap may be several eV too narrow.", "r²SCAN+U can choose the wrong magnetic order, or give one to a crystal that really has none."], "caution": "The crystal's structure or ground state is in some doubt; see the notes after the results.", "values": {"has_imaginary_modes": false, "highest_frequency_cm-1": 527, "optical_frequencies_at_gamma_cm-1": [87, 87, 99, 102, 106, 106, 121, 121, 134, 134, 139, 139, 156, 163, 168, 204, 204, 205, 213, 213, 224, 244, 260, 279, 279, 285, 285, 305, 305, 305, 305, 326, 326, 327, 327, 360, 370, 381, 381, 385, 385, 399, 403, 423, 445, 445, 450, 450, 454, 463, 522], "highest_longitudinal_frequency_at_gamma_cm-1": 527, "frequencies_at_zone_boundary_cm-1": {"M": [33, 55, 63, 74, 93, 104, 106, 107, 114, 123, 127, 143, 144, 144, 145, 165, 168, 170, 176, 203, 204, 209, 212, 217, 243, 258, 261, 271, 284, 289, 291, 291, 300, 308, 336, 338, 347, 356, 357, 364, 388, 396, 397, 405, 426, 426, 428, 430, 443, 452, 452, 464, 485, 512], "A": [52, 52, 52, 52, 71, 71, 123, 123, 123, 123, 132, 132, 132, 132, 150, 150, 159, 159, 209, 209, 209, 209, 215, 215, 260, 260, 282, 282, 282, 282, 305, 305, 305, 305, 326, 326, 326, 326, 372, 372, 383, 383, 383, 383, 401, 401, 447, 447, 447, 447, 458, 458, 525, 525], "L": [58, 58, 74, 74, 84, 84, 105, 105, 118, 118, 137, 137, 144, 144, 157, 157, 173, 173, 181, 181, 209, 209, 215, 215, 255, 255, 265, 265, 287, 287, 291, 291, 305, 305, 340, 340, 346, 346, 360, 360, 387, 387, 409, 409, 421, 421, 429, 429, 449, 449, 458, 458, 499, 499]}, "dispersion_cm-1": {"(ζ, 0, 0)": {"ζ = 0": [0, 0, 0, 87, 87, 99, 102, 106, 106, 121, 121, 134, 134, 139, 156, 163, 164, 168, 204, 205, 208, 213, 213, 224, 244, 260, 279, 279, 285, 285, 305, 305, 305, 310, 326, 326, 327, 327, 360, 370, 381, 385, 385, 399, 403, 423, 427, 445, 450, 450, 454, 463, 522, 527], "ζ = 1/4*": [35, 63, 63, 80, 91, 96, 101, 104, 111, 113, 124, 131, 134, 146, 151, 158, 162, 162, 189, 204, 204, 215, 226, 229, 251, 256, 274, 279, 287, 288, 289, 292, 299, 304, 330, 331, 335, 341, 361, 370, 386, 386, 390, 414, 418, 420, 420, 445, 448, 450, 455, 473, 487, 521], "ζ = 1/2": [33, 55, 63, 74, 93, 104, 106, 107, 114, 123, 127, 143, 144, 144, 145, 165, 168, 170, 176, 203, 204, 209, 212, 217, 243, 258, 261, 271, 284, 289, 291, 291, 300, 308, 336, 338, 347, 356, 357, 364, 388, 396, 397, 405, 426, 426, 428, 430, 443, 452, 452, 464, 485, 512]}, "(ζ, ζ, 0)": {"ζ = 0": [0, 0, 0, 87, 87, 99, 102, 106, 106, 121, 121, 134, 134, 139, 156, 163, 164, 168, 204, 205, 208, 213, 213, 224, 244, 260, 279, 279, 285, 285, 305, 305, 305, 310, 326, 326, 327, 327, 360, 370, 381, 385, 385, 399, 403, 423, 427, 445, 450, 450, 454, 463, 522, 527], "ζ = 1/3*": [72, 72, 82, 82, 91, 91, 97, 97, 113, 115, 117, 119, 123, 143, 161, 161, 184, 184, 190, 190, 208, 208, 220, 221, 252, 252, 265, 265, 265, 266, 290, 300, 316, 316, 330, 330, 351, 351, 365, 378, 379, 397, 397, 409, 415, 415, 433, 433, 442, 442, 468, 479, 479, 498], "ζ = 1/2": [33, 55, 63, 74, 93, 104, 106, 107, 114, 123, 127, 143, 144, 144, 145, 165, 168, 170, 176, 203, 204, 209, 212, 217, 243, 258, 261, 271, 284, 289, 291, 291, 300, 308, 336, 338, 347, 356, 357, 364, 388, 396, 397, 405, 426, 426, 428, 430, 443, 452, 452, 464, 485, 512]}, "(0, 0, ζ)": {"ζ = 0": [0, 0, 0, 87, 87, 102, 106, 106, 121, 121, 134, 134, 134, 139, 139, 156, 163, 168, 204, 204, 205, 213, 213, 224, 244, 271, 279, 279, 285, 285, 305, 305, 305, 305, 326, 326, 327, 327, 370, 373, 381, 381, 385, 385, 399, 403, 445, 445, 450, 450, 454, 463, 522, 522], "ζ = 1/4*": [27, 27, 38, 74, 74, 94, 114, 114, 124, 124, 131, 131, 138, 138, 139, 156, 162, 163, 206, 206, 208, 212, 212, 222, 250, 268, 280, 280, 284, 284, 305, 305, 305, 305, 326, 326, 327, 327, 371, 373, 382, 382, 385, 385, 399, 403, 445, 445, 449, 449, 455, 461, 523, 523], "ζ = 1/2": [52, 52, 52, 52, 71, 71, 123, 123, 123, 123, 132, 132, 132, 132, 150, 150, 159, 159, 209, 209, 209, 209, 215, 215, 260, 260, 282, 282, 282, 282, 305, 305, 305, 305, 326, 326, 326, 326, 372, 372, 383, 383, 383, 383, 401, 401, 447, 447, 447, 447, 458, 458, 525, 525]}}, "density_of_states": {"bin_width_cm-1": 40, "percent_of_modes": [0, 6, 11, 11, 7, 8, 9, 10, 8, 9, 9, 9, 3, 0]}, "mean_frequency_cm-1": 265, "mean_frequency_by_element_cm-1": {"Sr": 137, "Mg": 352, "Co": 221, "F": 279}, "debye_temperature_of_the_mean_frequency_K": 508, "widest_gap_cm-1": 12, "branch_groups": [{"branches": 24, "range_cm-1": [0, 231], "kinetic_energy_percent": {"F": 58, "Sr": 22, "Co": 16}}, {"branches": 30, "range_cm-1": [243, 527], "kinetic_energy_percent": {"F": 74, "Mg": 16}}], "zero_point_energy_meV_per_atom": 49.2, "vibrational_free_energy_meV_per_atom": {"50 K": 49, "100 K": 47, "200 K": 34, "298 K": 13, "600 K": -92, "1000 K": -289}, "vibrational_entropy_J_per_K_mol_atoms": {"50 K": 2.0, "100 K": 6.9, "200 K": 16.8, "298 K": 24.7, "600 K": 40.7, "1000 K": 53.2}, "isochoric_heat_capacity_J_per_K_mol_atoms": {"50 K": 4.2, "100 K": 10.3, "200 K": 18.2, "298 K": 21.3, "600 K": 23.9, "1000 K": 24.6}, "isochoric_specific_heat_at_298_K_J_per_g_K": 0.674, "mean_on_site_force_constant_N_per_m": {"Sr": 125, "Mg": 203, "Co": 220, "F": 104}, "rms_displacement_along_one_axis_at_298_K_Å": {"Sr": 0.095, "Mg": 0.094, "Co": 0.094, "F": 0.123}, "rms_displacement_along_one_axis_at_0_K_Å": {"Sr": 0.042, "Mg": 0.052, "Co": 0.044, "F": 0.066}, "rms_displacement_by_axis_at_298_K_Å": {"Sr": {"c": 0.082, "perpendicular to c": 0.101}, "Mg": {"c": 0.105, "perpendicular to c": 0.088}, "Co": {"c": 0.109, "perpendicular to c": 0.085}, "F": {"c": 0.131, "perpendicular to c": 0.118}}}, "structure": {"cell": {"a": 5.3, "c": 10.347}, "sites": [["Sr", "2b", 0, 0, 0], ["Mg", "2c", "1/3", "2/3", 0.25], ["Co", "2d", "2/3", "1/3", 0.25], ["F", "12i", 0.0083, 0.3667, 0.1446]], "relaxed_in": "r²SCAN+U (U = 2.3 eV on Co)", "starting_structure": "a calculated one from the Alexandria database"}, "ground_state": {"method": "r²SCAN+U", "program": "dft", "energy_above_hull_meV_per_atom": 25, "magnetic_order": "ferromagnetic", "kind_of_order_is_decided_in_this_method": false}, "notes_on_the_results": {"notes": ["The zone's boundary is listed only where a wave doubles the cell. The softest mode there has 47% of its kinetic energy on Sr, 33% on F and 15% on Co, and moves the atoms mostly perpendicular to c. Sr moves furthest.", "The forces are those of its calculated ferromagnetic order at 0 K.", "The remaining notes are on the crystal's structure and ground state.", "The magnetic order is undecided, since the lowest states are too close to rank with confidence."]}, "run_times": {"this_property": ["r²SCAN+U single point (18 atoms, 96 k-points, spin-polarised): 30 s on 4 vCPUs (AMD EPYC).", "r²SCAN+U single point, 47 runs (spin-polarised): from 28 s (18 atoms, 96 k-points) to 83 s (36 atoms, 48 k-points) on 16 vCPUs, summing to 47 min.", "PBEsol+U single point, 5 runs (18 atoms, spin-polarised): from 8 s (32 k-points, light settings) to 22 s (196 k-points) on 4 vCPUs (AMD EPYC), summing to 61 s.", "PBEsol+U search for the lowest filling of the orbitals, 2 runs (18 atoms, 12 k-points, spin-polarised, light settings): 5 to 44 s each on 4 vCPUs (AMD EPYC).", "PBEsol+U relaxation (18 atoms, 48 k-points, spin-polarised, 5 steps): 21 s on 4 vCPUs (AMD EPYC).", "PBEsol+U single point with band energies (18 atoms, 196 k-points, bands at 36 k-points, spin-polarised): 12 s on 16 vCPUs (AMD EPYC).", "PBEsol+U single point with band energies (18 atoms, 196 k-points, bands at 9 k-points, spin-polarised): 22 s on 4 vCPUs (AMD EPYC).", "PBEsol+U DFPT permittivity and Born charges with their ground state (18 atoms, 48 k-points, spin-polarised): 98 s on 16 vCPUs (AMD EPYC).", "phonopy, phonon spectrum and thermal properties from given force constants (18 atoms): 4 s on 4 vCPUs (AMD EPYC).", "phonopy, phonon density of states from given force constants (18 atoms): 3 s on 4 vCPUs (AMD EPYC).", "phonopy, phonon dispersion from given force constants (18 atoms): 2 s on 4 vCPUs (AMD EPYC).", "Together these used 13 vCPU-hours."]}}